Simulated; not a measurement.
{"formula": "MnAsO4", "space_group": "P2_1/c", "property": "lattice thermal conductivity", "of": {"temperature_K": 300}, "method": {"name": "the phonons' Boltzmann equation with three-phonon, four-phonon and isotope scattering but none by spins, and wave-like tunnelling between branches, on forces from r²SCAN+U", "program": "The DFT code, phono3py 4.13 and FourPhonon 1.3, with our own scripts for the force constants", "known_error": "In our test of r²SCAN near 300 K on 44 crystals that are bonded in three dimensions, it lay typically 13% above single crystals' measured values and 50% above polycrystals', and one in ten was off by a factor of 2. None of those was a metal or a magnet, or held hydrogen."}, "notes": ["The conductivity is a mean over directions, for the perfect lattice as it is at 0 K, whether or not that survives to this temperature.", "The force constants were fitted to the forces in 70 randomly displaced supercells, with Born charges found by perturbation theory with PBEsol+U, on the crystal as relaxed in that, with a U of 3.9 eV on Mn.", "The forces are those of the ferromagnetic state that was calculated, at 0 K. Heat that the spins carry is left out, and so is their scattering of phonons. That scattering would lower the lattice's part, above all where the spins are disordered. In our test at 300 K, MnF₂, MnO and MnTe, and NiO and Fe₂O₃ with a U, came out at 0.7 to 1.4 times their measured conductivities, but Cr₂O₃ at 3.4 times.", "The strongest bonds set the cubic forces' share, which says little of a loosely held atom.", "The carriers' medians are weighted by the heat that each mode carries, and that of the free path needn't be the product of the other two. These medians follow whichever modes still carry the heat, so more scattering can raise them.", "Branches are counted from the lowest at each wavevector.", "The phonons' mesh has 225 wavevectors, and a listed mode's share of the heat is that of all its equivalent wavevectors together. The modes nearest Γ also stand for the longer waves that the mesh misses, so their shares, and those of the lowest frequencies, depend on the mesh. The four-phonon rates are sampled at random, so the lifetime and share of a mode that is scattered mostly that way can be far off.", "Tunnelling between branches is in the conductivity, and is left out of the shares of the heat and of the medians.", "An element's sites are numbered in the order in which the structure lists them.", "The heat capacity and the diffusivity too are the vibrations' alone.", "Wavevectors q are in the reciprocal axes of the conventional cell.", "The remaining notes are on the crystal's structure and ground state.", "In our tests on oxides, the gap in r²SCAN with a U missed measured ones by 0.5 eV on average, and was about as often too wide as too narrow.", "r²SCAN+U can choose the wrong magnetic order, or give one to a crystal that really has none."], "structure": {"cell": {"a": 4.806, "b": 8.964, "c": 7.993, "beta": 122.96}, "sites": [["Mn", "2a", 0, 0, 0], ["Mn", "2d", 0.5, 0, 0.5], ["As", "4e", 0.1825, 0.18, 0.7186], ["O", "4e", 0.1438, 0.1303, 0.2273], ["O", "4e", 0.1734, 0.6238, 0.9871], ["O", "4e", 0.2458, 0.1225, 0.9367], ["O", "4e", 0.4871, 0.6209, 0.7858]], "relaxed_in": "r²SCAN+U (U = 1.7 eV on Mn)", "starting_structure": "a measured one from the Crystallography Open Database"}, "values": {"conductivity_W_per_m_K": 3.4, "conductivity_by_axis_W_per_m_K": {"a": 3.8, "b": 3.5, "c": 4.1}, "principal_conductivities_W_per_m_K": [2.3, 3.5, 4.5], "isotopically_pure_conductivity_W_per_m_K": 3.4, "conductivity_in_100_nm_grains_W_per_m_K": 2.7, "conductivity_by_axis_within_one_100_nm_grain_W_per_m_K": {"a": 3.0, "b": 2.7, "c": 3.3}, "frequency_below_which_heat_is_carried_in_100_nm_grains_cm-1": {"50%": 90, "90%": 315}, "percent_of_heat_by_the_lowest_three_branches_in_100_nm_grains": 46, "lattice_thermal_diffusivity_mm2_per_s": 1.4, "isochoric_heat_capacity_MJ_per_m3_K": 2.46, "heat_carriers": {"median_free_path_nm": 12, "median_speed_km_per_s": 2.6, "median_lifetime_ps": 4.3, "percent_of_heat_capacity_that_carries_half_the_heat": 1.1}, "frequency_below_which_heat_is_carried_cm-1": {"50%": 61, "90%": 278}, "percent_of_heat_by_frequency_cm-1": {"0 to 50": 37, "50 to 100": 28, "100 to 150": 14, "150 to 200": 6, "200 to 250": 4, "250 to 300": 4, "300 to 350": 2, "350 to 400": 1, "over 400": 5}, "percent_of_heat_by_branch": {"1": 19, "2": 22, "3": 17, "4": 5, "5": 2, "6": 3, "7 to 72": 31}, "modes_that_carry_the_most_heat": [{"branch": 3, "at": "q = (0, 1/5, 0)", "equivalent_wavevectors": 2, "frequency_cm-1": 48, "speed_km_per_s": 5.7, "lifetime_ps": 18, "percent_of_heat": 4.1}, {"branch": 1, "at": "q = (1/9, 0, −1/5)", "equivalent_wavevectors": 2, "frequency_cm-1": 28, "speed_km_per_s": 3.0, "lifetime_ps": 49, "percent_of_heat": 3.8}, {"branch": 3, "at": "q = (0, 0, 1/5)", "equivalent_wavevectors": 2, "frequency_cm-1": 52, "speed_km_per_s": 5.5, "lifetime_ps": 13, "percent_of_heat": 3.4}, {"branch": 1, "at": "q = (0, 1/5, 0)", "equivalent_wavevectors": 2, "frequency_cm-1": 20, "speed_km_per_s": 2.5, "lifetime_ps": 82, "percent_of_heat": 3.4}, {"branch": 2, "at": "q = (1/9, 0, −1/5)", "equivalent_wavevectors": 2, "frequency_cm-1": 30, "speed_km_per_s": 3.2, "lifetime_ps": 36, "percent_of_heat": 3.2}, {"branch": 3, "at": "q = (1/9, 0, −1/5)", "equivalent_wavevectors": 2, "frequency_cm-1": 56, "speed_km_per_s": 5.8, "lifetime_ps": 11, "percent_of_heat": 3.1}, {"branch": 2, "at": "q = (0, 1/5, 0)", "equivalent_wavevectors": 2, "frequency_cm-1": 28, "speed_km_per_s": 3.6, "lifetime_ps": 29, "percent_of_heat": 2.7}, {"branch": 2, "at": "q = (1/9, 1/5, 0)", "equivalent_wavevectors": 4, "frequency_cm-1": 37, "speed_km_per_s": 3.1, "lifetime_ps": 20, "percent_of_heat": 2.6}], "heat_capacity_weighted_anharmonic_linewidth_percent_of_frequency": 2.9, "cubic_forces_at_classical_thermal_displacements_percent_of_harmonic": 15, "four_phonon_percent_of_heat_carrying_phonons_scattering": 18, "tunnelling_percent_of_conductivity": 15}, "ground_state": {"method": "r²SCAN+U", "program": "dft", "energy_above_hull_meV_per_atom": 0, "magnetic_order": "ferromagnetic"}, "notes_on_the_results": {"notes": ["The direction of the lowest principal value lies 24° from the normal to b and c.", "The conductivity would be 28% higher without four-phonon scattering, and unchanged in the relaxation-time approximation.", "Our own correction for the longest sound waves, which phono3py's mesh samples poorly, gives 14% of the conductivity.", "The grains' walls are taken to scatter every phonon. The conductivity in grains includes 0.53 W/(m K) of tunnelling, which was calculated again with the walls' scattering added to the modes' widths. The values by axis within one grain include tunnelling.", "Tunnelling isn't calculated again for the mean values without four-phonon scattering and with one isotope of each element, but is held at 0.53 W/(m K).", "By the fitted force constants, the lowest optical mode at Γ is 55 cm⁻¹, moving the atoms mostly along a, with 36% of its kinetic energy on O (14% on O3 and 11% on O4), 33% on Mn (20% on Mn1 and 13% on Mn2) and 31% on As; and the lowest mode of the waves that double the cell, at q = (0, 1/2, 0), is 41 cm⁻¹, moving the atoms mostly along a, with 35% of its kinetic energy on As, 35% on O (12% on O3) and 30% on Mn (17% on Mn1 and 13% on Mn2). A mode can be low because its atoms are heavy, so these shares needn't show which atom is held most loosely.", "A separate calculation of its harmonic spectrum, by frozen waves, found no imaginary mode at its own wavevectors."]}, "run_times": {"this_property": ["Drawing of randomly displaced supercells: 3 s on 4 vCPUs (Intel Xeon).", "r²SCAN+U single point, 74 runs (spin-polarised): from 24 s (72 atoms, 2×2×2 k-mesh) to 2.2 min (120 atoms, 12 k-points) on 16 vCPUs (AMD EPYC), summing to 68 min.", "PBEsol+U single point, 4 runs (24 atoms, spin-polarised): from 15 s (24 k-points, light settings) to 31 s (36 k-points) on 4 vCPUs (AMD EPYC), summing to 94 s.", "PBEsol+U single point (24 atoms, 144 k-points, spin-polarised): 18 s on 16 vCPUs (AMD EPYC).", "PBEsol+U search for the lowest filling of the orbitals, 2 runs (24 atoms, 12 k-points, spin-polarised, light settings): 13 to 23 s each on 4 vCPUs (AMD EPYC).", "PBEsol+U relaxation (24 atoms, 36 k-points, spin-polarised, 7 steps): 22 s on 16 vCPUs (AMD EPYC).", "PBEsol+U single point with band energies, 3 runs (24 atoms, 144 k-points, spin-polarised): from 26 s (bands at 22 k-points) to 39 s (bands at 86 k-points) on 16 vCPUs (AMD EPYC), summing to 94 s.", "PBEsol+U DFPT permittivity and Born charges with their ground state (24 atoms, 84 k-points, further k-points of its own for the field's response, spin-polarised): 2.3 min on 16 vCPUs (AMD EPYC).", "phono3py and FourPhonon, phonon Boltzmann transport with three-phonon scattering and randomly sampled four-phonon processes, after a fit of force constants to given forces (24 atoms, 225 three-phonon q-points): 6.5 min on 16 vCPUs (AMD EPYC).", "Together these used 21 vCPU-hours."]}}